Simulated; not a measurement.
{"formula": "ScHfRh2", "space_group": "P4/mmm", "property": "optical response and colour of a metal", "method": {"name": "r²SCAN", "program": "dft", "known_error": "In our tests on 21 metals, its reflectance near 633 nm missed the measured one by 4 percentage points in the median, but by 19 to 28 in copper, TiN and AuAl₂, and in an earlier test by 38 in VN."}, "notes": ["The spectrum is that of independent particles, without local fields or spin–orbit coupling. The free electrons' damping isn't calculated, but taken as 0.1 eV. The transitions between bands are smeared by 0.1 eV, and their lifetimes, which would smooth peaks and dips, are left out.", "A reflectance is a flat surface's at normal incidence, and the colour is that of its mirror reflection in daylight. They and ε are means over polarisations. The film is free-standing and has that mean ε, and the sunlight is AM1.5G. The sphere is far smaller than the wavelength, and a value for a range is a mean over photon energy. The dip is the lowest clear local minimum from 390 to 750 nm, and its place is only rough.", "The lowest plasmon is taken as the first energy at which ε₁ rises through zero with an ε₂ under 2, or under 5 if that zero is sharp. The strongest peak of energy loss can lie far higher. Over 8 eV ε₁ often grazes zero, so the plasmon can be many eV wide, and another zero could have counted. Its energy hasn't been tested against measurement."], "values": {"unscreened_plasma_energy_of_free_electrons_eV": 5.85, "least_unscreened_plasma_energy_over_polarisations_eV": 4.71, "polarisation_of_plasmon_and_onset": "across c", "lowest_plasmon_eV": 11.9, "interband_onset_eV": null, "reflectance_percent": {"450 nm": 32, "550 nm": 37, "633 nm": 51, "650 nm": 53}, "permittivity_at_633_nm": {"ε1": -3.1, "ε2": 10}, "dip_in_reflectance": {"wavelength_nm": 490, "reflectance_percent": 32}, "interband_ε2": {"0.5 eV": 55, "0.75 eV": 26, "1 eV": 14, "1.25 eV": 11, "1.5 eV": 12, "2 eV": 9.4, "3 eV": 7.9, "5 eV": 13}, "plasmonic_quality_−ε1/ε2_at_633_nm": 0.3, "colour_CIELAB": {"L*": 68, "a*": 10, "b*": 9, "C*": 13}, "sunlight_absorbed_by_an_opaque_piece_percent": 43, "daylight_through_a_10_nm_film_percent": 46, "width_of_hyperbolic_range_eV": 0.0, "absorption_of_a_small_sphere_in_water_um2_per_um3": {"400 to 700 nm": 19, "700 to 1350 nm": 7.8}, "mean_interband_ε2_from_800_to_2500_nm": 20}, "structure": {"cell": {"a": 4.627, "c": 3.162}, "sites": [["Sc", "1a", 0, 0, 0], ["Hf", "1c", 0.5, 0.5, 0], ["Rh", "2e", 0, 0.5, 0.5]], "relaxed_in": "r²SCAN", "starting_structure": "a calculated one from the Alexandria database"}, "ground_state": {"method": "r²SCAN", "program": "dft", "energy_above_hull_meV_per_atom": 23, "magnetic_order": "none"}, "notes_on_the_results": {"notes": ["The free electrons' plasma energy is 5.85 eV (6.3 across c and 4.7 along c). The plasmon is given for light polarised across c, where the crystal conducts best. That polarisation's ε₁ first rises through zero at 2.21 eV, but with an ε₂ of 7.0 that is too damped to count as a plasmon. The lowest zero that is sharp, or has little loss, is the plasmon at 11.90 eV.", "Up to 8 eV, the mean ε₂ of the transitions between bands has a local peak of 22 at 4.4 eV. For light polarised across c, the ε₂ of the transitions between bands is already over 1 at 0.3 eV, the lowest energy that is looked at, so no onset is given. A clear window, in which it stays under 1 just above the plasmon, is looked for only where the plasmon lies under 5 eV.", "Between 0.5 and 5 eV, a small sphere of it in water absorbs with its most prominent peak at 2.14 eV, where its cross-section for each volume is 25 μm² per μm³ and ε is −0.89 + 7.3i for the polarisation that absorbs most. By 5 eV that cross-section has risen further, to 42. The sphere's plasmon needs ε₁ near −3.5 and a small ε₂.", "From 4.41 eV to 4.53 eV, ε₁ is negative for one polarisation and positive for another. But to count as hyperbolic it has to be larger in size than ε₂ in both, and no such range is 0.05 eV wide. Within that stretch it comes nearest at 4.45 eV, where ε is 1.7 + 21i across c and −1.6 + 21i along c."]}, "run_times": {"this_property": ["r²SCAN single point with independent-particle optics (4 atoms, 882 k-points, 441-point k-mesh for the optics, 79 bands, k·p interpolation between the k-points): 64 s on 4 vCPUs (Intel Xeon)."]}}